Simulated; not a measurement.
{"formula": "Tb4HfAl15", "space_group": "R-3m", "property": "relaxed structure and formation energy", "method": {"name": "r²SCAN", "program": "our DFT code", "known_error": "On compounds of trivalent lanthanides with 4f in the core in our tests, it missed measured volumes by 1.5% and five formation enthalpies by 0.1 eV per atom on average. Its competing phases and elements may have used one too. Put on one zero, their energies agreed within 0.13 meV per atom in nine of ten, but about one magnetic run in fifty ended in another state."}, "notes": ["A learned potential took the relaxation's first steps, and DFT finished it. No distortion of lower symmetry was looked for, except any that an order of spins or orbitals brings, so the crystal may be unstable against one.", "The values with spin–orbit coupling rest on a further run, with no atom moved. All the others leave it out. The coupling's change in the states at the Fermi level is from a coarse mesh of k-points, which in our tests left it up to 0.06 per eV per atom off.", "The hull is built from a list of measured and predicted phases of these elements, in the same method. Most of those were relaxed by a learned potential and then loosely by DFT, which in a few left the potential's cell as it was.", "The states at the Fermi level are averaged over about 0.1 eV.", "A label such as Tb1 counts that element's sites, in the structure's order.", "Our list of phases has no other structure of this formula, so none was compared.", "Tb is calculated as trivalent, with its 4f electrons held in the core, so their moment and levels are left out. Its PAW file is pslibrary's, regenerated with an added f projector that was set by agreement with VASP.", "Holding 4f in the core leaves false steps in formation energy from one lanthanide to the next. The energy above the hull mostly cancels these steps. A frozen 4f shell overstates the lanthanides' contraction. In our r²SCAN tests against measured cells, insulators' volumes were typically 2% too large with Pr or Nd and 1 to 2% too small with Dy to Tm, against 0.5% too large with Y, La or Lu.", "Its values with spin–orbit coupling are our DFT code's without it, plus the changes that VASP finds in r²SCAN, since our DFT code can't add it with our PAW files that hold 4f electrons in the core."], "structure": {"cell": {"a": 6.01, "c": 35.789}, "sites": [["Tb", "6c", 0, 0, 0.131], ["Tb", "6c", 0, 0, 0.3997], ["Hf", "3a", 0, 0, 0], ["Al", "9e", 0.5, 0, 0], ["Al", "18h", 0.1523, 0.8477, 0.7309], ["Al", "18h", 0.1648, 0.8352, 0.2]], "relaxed_in": "r²SCAN", "before_relaxation": {"source": "a calculated one from the Materials Project", "space_group": "R-3m", "cell": {"a": 6.051, "c": 36.024}, "sites": [["Tb", "6c", 0, 0, 0.131], ["Tb", "6c", 0, 0, 0.3999], ["Hf", "3a", 0, 0, 0], ["Al", "9e", 0.5, 0, 0], ["Al", "18h", 0.1527, 0.8473, 0.7309], ["Al", "18h", 0.1642, 0.8358, 0.1999]]}}, "values": {"formation_energy_eV_per_atom": -0.438, "energy_above_hull_meV_per_atom": 38, "band_gap_eV": 0.0, "states_at_fermi_level_per_eV_per_atom": 0.26, "unenhanced_sommerfeld_coefficient_mJ_per_K2_per_mol_of_atoms": 0.62, "density_g_per_cm3": 5.42, "volume_Å3_per_atom": 18.66, "magnetic_order_without_4f_moments": "none", "formation_energy_with_spin_orbit_eV_per_atom": -0.437, "band_gap_with_spin_orbit_eV": 0.0, "states_at_fermi_level_with_spin_orbit_per_eV_per_atom": 0.26, "dimensions_of_bonding": 3, "is_polar": false, "nearest_neighbours_Å": {"Al–Al": 2.75, "Tb–Al": 2.94, "Hf–Al": 2.97}, "neighbours": {"Tb1": "12 Al (9 at 3.01 and 3 at 3.04 Å) [cuboctahedron]", "Tb2": "12 Al (3 at 2.94, 3 at 2.97 and 6 at 3.01 Å) [anticuboctahedron]", "Hf": "12 Al (6 at 2.97 and 6 at 3.00 Å) [cuboctahedron]", "Al1": "8 Al (4 at 2.84 and 4 at 3.00 Å), 2 Tb at 2.94 Å and 2 Hf at 3.00 Å [cuboctahedron]", "Al2": "8 Al at 2.75 to 3.26 Å, 1 Hf at 2.97 Å and 3 Tb (2 at 3.01 and 1 at 3.04 Å) [anticuboctahedron]", "Al3": "8 Al at 2.96 to 3.04 Å and 4 Tb (1 at 2.97 and 3 at 3.01 Å) [cuboctahedron]"}, "lowest_mixture_of_other_formulas": [{"formula": "TbAl3", "space_group": "P6_3/mmc", "share_of_atoms": 0.8, "formation_energy_eV_per_atom": -0.485, "structure_is_from": "the Materials Project"}, {"formula": "HfAl3", "space_group": "I4/mmm", "share_of_atoms": 0.2, "formation_energy_eV_per_atom": -0.439, "structure_is_from": "the Materials Project"}], "energy_above_that_mixture_meV_per_atom": 38}, "notes_on_the_results": {"notes": ["The formation energy is relative to hcp Tb (taken without spin, though weak 5d moments would lower it by about 20 meV per atom), hcp Hf and fcc Al.", "The relaxed crystal is itself among the listed phases, one from the Materials Project, and the Materials Project or the COD lists a sample in its space group.", "No moments survive from a start with parallel spins."]}, "run_times": {"relaxation_and_ground_state": ["The learned potential PET-OMat, first guess at the structure, which DFT may not use (20 atoms): 10 s on 4 vCPUs (Intel Xeon).", "Our DFT code, r²SCAN single point, 2 runs (20 atoms): 12 s (100 k-points, light settings) and 15 s (32 k-points, spin-polarised) on 4 vCPUs (AMD EPYC).", "Our DFT code, r²SCAN single point, 2 runs (20 atoms): 9 s (100 k-points, spin-polarised, light settings) and 13 s (256 k-points) on 16 vCPUs (AMD EPYC).", "Our DFT code, r²SCAN relaxation (20 atoms, 128 k-points, 5 steps): 13 s on 16 vCPUs (AMD EPYC).", "Our DFT code, r²SCAN single point with band energies (20 atoms, 196 k-points, bands at 94 k-points): 16 s on 16 vCPUs (AMD EPYC)."]}}